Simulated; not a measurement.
{"formula": "La3Pd3Al", "space_group": "Cmcm", "property": "Bader charges", "method": {"name": "r²SCAN, with Bader's analysis of the density", "program": "our DFT code", "known_error": "In our tests on over 100 crystals, our DFT code's and VASP's mean charges of an element differed by 0.01 e in the median, and by about 0.3 e at most, in perchlorates, where our DFT code's match a calculation with all the electrons."}, "notes": ["Sites are numbered by element in the order of the structure's list, and are given only where an element's atoms differ by 0.05 e or more.", "A Bader charge is not an oxidation state: in a salt it's usually smaller, and in an alloy it also counts how the atoms share the space.", "Our own script averages the atoms' charges, and gives any maximum of the density on a bond between two like atoms of a non-metal or metalloid to those atoms.", "Electrons between the atoms, as in an electride, count as an atom's unless the density has a maximum there."], "values": {"mean_charges_e": {"La": 1.32, "Pd": -1.52, "Al": 0.6}, "charges_of_unlike_sites_e": {"La1": 1.36, "La2": 1.3, "Pd1": -1.4, "Pd2": -1.58}, "mean_basin_volumes_Å3": {"La": 23.9, "Pd": 26.6, "Al": 17.0}}, "structure": {"cell": {"a": 4.242, "b": 10.913, "c": 14.579}, "sites": [["La", "4c", 0, 0.0068, 0.25], ["La", "8f", 0, 0.2834, 0.1025], ["Pd", "4c", 0, 0.7232, 0.25], ["Pd", "8f", 0, 0.4332, 0.5896], ["Al", "4a", 0, 0, 0]], "relaxed_in": "r²SCAN", "starting_structure": "a calculated one from the Alexandria database"}, "ground_state": {"method": "r²SCAN", "program": "our DFT code", "energy_above_hull_meV_per_atom": 32, "magnetic_order": "none"}, "run_times": {"this_property": ["Our DFT code, r²SCAN single point with Bader charges (14 atoms, 288 k-points): 19 s on 16 vCPUs (AMD EPYC)."]}}